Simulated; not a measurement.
{"formula": "HgIn2S4", "space_group": "Fd-3m", "property": "relaxed structure and ground state", "method": {"name": "revPBE", "program": "dft", "in_general": "The crystal is relaxed with density functional theory in a plane-wave PAW code, using revPBE, a GGA functional, with spin. DFT starts from a learned potential's guess (PET-MAD or PET-OMat) where that lies near the starting structure, and from the starting structure too where the guess goes far. A few collinear magnetic orders are tried wherever a moment survives, and the relaxation keeps the starting symmetry unless such an order lowers it. All this is at 0 K, for perfectly ordered crystals, without zero-point energy, spin–orbit coupling, a Hubbard U or long-range dispersion forces."}, "structure": {"origin_choice": 2, "cell": {"a": 11.143}, "sites": [["Hg", "8a", 0.125, 0.125, 0.125], ["In", "16d", 0.5, 0.5, 0.5], ["S", "32e", 0.2606, 0.2606, 0.2606]], "relaxed_in": "revPBE", "starting_structure": "a measured one from the Crystallography Open Database", "before_relaxation": {"space_group": "Fd-3m", "origin_choice": 2, "cell": {"a": 10.812}, "sites": [["Hg", "8a", 0.125, 0.125, 0.125], ["In", "16d", 0.5, 0.5, 0.5], ["S", "32e", 0.263, 0.263, 0.263]]}}, "values": {"volume_Å3_per_atom": 24.71, "density_g_per_cm3": 5.36, "formation_energy_eV_per_atom": -0.387, "band_gap_eV": 0.28, "least_direct_gap_eV": 0.49, "magnetic_order": "none"}, "measured": ["Measured at an unlisted temperature: a = 10.812 Å (Hahn and Klingler, Zeitschrift für anorganische und allgemeine Chemie, 1950; COD 9012324). The relaxed volume is 9.5% larger. In the measured cell, the relaxed fractional coordinates put every atom within 0.05 Å of its measured place."], "notes_on_the_results": {"notes": ["Relaxed HgIn₂S₄: space group Fd-3m, 14 atoms in the primitive cell, 24.71 Å³ per atom, 5.36 g/cm³", "Neighbours: Hg has 4 S at 2.62 Å [HgS₄ tetrahedron]. In has 6 S at 2.67 Å [InS₆ octahedron, angles 85 to 95°]. S has 1 Hg at 2.62 Å and 3 In at 2.67 Å. The shortest In–In distance is 3.94 Å.", "Formation energy: −0.387 eV per atom, from fcc Hg (space group Fm-3m; revPBE puts this form 1 meV per atom lower than α-Hg), tetragonal In (space group I4/mmm) and orthorhombic S₈ (space group Fddd).", "Magnetism: no moments survive from a start with parallel spins.", "Band gap (revPBE): 0.28 eV, indirect, from a point near k = (0.57, 0.57, 0) to Γ. The least direct gap is 0.49 eV, at Γ. Here k is in the reciprocal axes of the conventional cell."]}, "run_times": {"this_calculation": ["revPBE single point, 5 runs (14 atoms): from 8 s (4×4×4 k-mesh, light settings) to 12 s (4×4×4 k-mesh, spin-polarised, light settings) on 4 vCPUs (Intel Xeon), summing to 49 s.", "revPBE relaxation (14 atoms, 4×4×4 k-mesh, 5 steps): 15 s on 4 vCPUs (Intel Xeon).", "revPBE single point with band energies, 2 runs (14 atoms, 4×4×4 k-mesh): 9 s (bands at 9 k-points) and 15 s (bands at 33 k-points) on 4 vCPUs (Intel Xeon).", "Together these used 5.9 vCPU-minutes."]}}